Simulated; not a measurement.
{"formula": "AgZnAsS3", "space_group": "Cc", "property": "electric field gradients and quadrupole couplings", "method": {"name": "r²SCAN", "program": "dft", "known_error": "In our tests on 74 crystals, 83 quadrupole couplings of various elements lay typically 10% from the measured ones, and within 25% four times in five, though small ones can be far off."}, "notes": ["The gradients are for atoms at rest. Vzz is the tensor's principal value of largest size. A coupling is the size of eQVzz/h, for the isotope's tabulated quadrupole moment Q (Stone, IAEA, INDC(NDS)-0833, 2021). A site's number counts its element's sites in the structure's order.", "The remaining notes are on the crystal's structure and ground state.", "r²SCAN puts Cu's and Ag's filled d levels too high, so such a compound's gap is typically 0.6 to 1.1 eV too narrow, and can close."], "caution": "Some of these results are doubtful; see the notes after them.", "values": {"sites": {"Ag": {"Vzz_1e21_V_per_m2": 6.73, "asymmetry": 0.84}, "Zn": {"Vzz_1e21_V_per_m2": -2.19, "asymmetry": 0.83, "isotope": "67Zn", "quadrupole_coupling_size_MHz": 6.47, "highest_NQR_line_MHz": 1.76}, "As": {"Vzz_1e21_V_per_m2": -16.4, "asymmetry": 0.43, "Vzz_axis": "at 48° to its shortest bond (to S)", "isotope": "75As", "quadrupole_coupling_size_MHz": 123, "highest_NQR_line_MHz": 63.4}, "S1": {"Vzz_1e21_V_per_m2": 12.2, "asymmetry": 0.41, "isotope": "33S", "quadrupole_coupling_size_MHz": 20.6, "highest_NQR_line_MHz": 10.6}, "S2": {"Vzz_1e21_V_per_m2": 9.5, "asymmetry": 0.65, "isotope": "33S", "quadrupole_coupling_size_MHz": 15.9, "highest_NQR_line_MHz": 8.52}, "S3": {"Vzz_1e21_V_per_m2": 14.2, "asymmetry": 0.34, "isotope": "33S", "quadrupole_coupling_size_MHz": 23.7, "highest_NQR_line_MHz": 12.1}}}, "structure": {"cell": {"a": 6.578, "b": 11.089, "c": 7.619, "beta": 115.04}, "sites": [["Ag", "4a", 0, 0.0425, 0], ["Zn", "4a", 0.0293, 0.2865, 0.5298], ["As", "4a", 0.4974, 0.1364, 0.5012], ["S", "4a", 0.379, 0.3708, 0.1547], ["S", "4a", 0.423, 0.2706, 0.7038], ["S", "4a", 0.4261, 0.0338, 0.1248]], "relaxed_in": "r²SCAN", "starting_structure": "a calculated one from the Alexandria database"}, "ground_state": {"method": "r²SCAN", "program": "dft", "energy_above_hull_meV_per_atom": 35, "magnetic_order": "none"}, "notes_on_the_results": {"notes": ["By Löwdin's projections, As's p orbital along the axis of Vzz holds 1.07 electrons, and the two across it 0.82 each on average. These counts move charge from anions to cations, so they compare only between sites with like neighbours, and to about 0.03 electron. In our tests such counts followed large changes of a gradient, but not always those of about 10%.", "Where the asymmetry is near 1, Vzz's sign and axis say little."]}, "run_times": {"this_property": ["r²SCAN single point with electric field gradients (12 atoms, 180 k-points): 42 s on 4 vCPUs (AMD EPYC).", "r²SCAN single point (12 atoms, 180 k-points): 44 s on 4 vCPUs (AMD EPYC).", "Together these used 5.7 vCPU-minutes."]}}